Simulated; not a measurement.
{"formula": "MgTiN2", "space_group": "Pnma", "property": "elastic stiffness", "method": {"name": "r²SCAN, from the stresses under strains of about 1% with the atoms relaxed, at 0 K", "program": "dft", "known_error": "In our tests of r²SCAN on semiconductors and insulators without moments, the bulk modulus was typically 6% from the measured one (167 crystals), and the shear modulus 4%, mostly too high (57)."}, "notes": ["The constants are the independent ones, in Voigt's notation, with x along a and y in the plane of a and b.", "The first three moduli are a polycrystal's, as Hill's means of Reuss's and Voigt's bounds, and they give the sound speeds and the Debye temperature. The hydrostatic bulk modulus is a single crystal's, in the limit of zero pressure. The minimum conductivity is Cahill's estimate of what vibrations alone would carry in the same solid fully disordered, at high temperature, and isn't the crystal's.", "An elastically stable crystal can still have unstable vibrations."], "caution": "Some of these results are doubtful; see the notes after them.", "values": {"bulk_modulus_GPa": 174, "shear_modulus_GPa": 86.0, "young_modulus_GPa": 221, "poisson_ratio": 0.29, "elastically_stable": true, "elastic_constants_GPa": {"C11": 243, "C12": 91.2, "C13": 169, "C22": 354, "C23": 102, "C33": 247, "C44": 155, "C55": 46.1, "C66": 139}, "density_g_per_cm3": 3.64, "hydrostatic_bulk_modulus_GPa": 174, "bulk_modulus_bounds_GPa": [174, 174], "shear_modulus_bounds_GPa": [71.7, 100], "universal_anisotropy_index": 2.0, "bulk_over_shear_modulus": 2.02, "young_moduli_along_x_y_z_GPa": [126, 308, 125], "linear_compressibilities_along_x_y_z_per_TPa": [2.2, 1.73, 1.83], "longitudinal_sound_speed_km_per_s": 8.91, "transverse_sound_speed_km_per_s": 4.86, "mean_sound_speed_km_per_s": 5.42, "debye_temperature_K": 717, "minimum_lattice_thermal_conductivity_W_per_m_K": 2.0}, "structure": {"cell": {"a": 6.073, "b": 4.258, "c": 7.077}, "sites": [["Mg", "4c", 0.0839, 0.25, 0.1198], ["Ti", "4c", 0.0772, 0.25, 0.6282], ["N", "4c", 0.4031, 0.25, 0.64], ["N", "4c", 0.4294, 0.25, 0.1117]], "relaxed_in": "r²SCAN", "starting_structure": "a calculated one from the Materials Project"}, "ground_state": {"method": "r²SCAN", "program": "dft", "energy_above_hull_meV_per_atom": 36, "magnetic_order": "none"}, "notes_on_the_results": {"notes": ["The crystal is so anisotropic that its polycrystal's shear modulus, and what follows from that, is only a rough guide.", "The remaining notes are on the crystal's structure and ground state.", "The crystal lies 36 meV per atom above another structure of this formula, one from the Materials Project in space group R-3m.", "At its size, the gap in r²SCAN is typically 20 to 40% too narrow, by our tests, and can be under half the real one."]}, "run_times": {"this_property": ["r²SCAN relaxation in a fixed cell for the elastic constants, 6 runs (16 atoms, 280 k-points): from 19 s (5 steps) to 37 s (4 steps) on 16 vCPUs (AMD EPYC), summing to 2.6 min."]}}